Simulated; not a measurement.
{"formula": "BaSc2Bi2", "space_group": "I4/mmm", "property": "a calculation that gave no result", "of": {"calculation": "magnetocrystalline anisotropy", "settings": {"functional": "r2SCAN", "self-consistent": false}}, "method": {"name": "magnetocrystalline anisotropy, for the crystal as relaxed in r²SCAN+rVV10", "program": "dft"}, "notes": ["The remaining notes are on the crystal's structure and ground state.", "r²SCAN+rVV10 can give a metal moments that are too large, or that the real one lacks, and can choose the wrong order."], "structure": {"cell": {"a": 4.679, "c": 14.843}, "sites": [["Ba", "2a", 0, 0, 0], ["Sc", "4d", 0, 0.5, 0.25], ["Bi", "4e", 0, 0, 0.3753]], "relaxed_in": "r²SCAN+rVV10", "starting_structure": "a calculated one from the Alexandria database"}, "ground_state": {"method": "r²SCAN+rVV10", "program": "dft", "energy_above_hull_meV_per_atom": 50, "magnetic_order": "ferromagnetic"}, "notes_on_the_results": {"notes": ["The anisotropy is not settled, since the spins' response to spin–orbit coupling could not be solved."]}, "run_times": {"this_calculation": ["r²SCAN single point with force-theorem magnetic anisotropy, stopped by an error (5 atoms, 243 k-points, spin-polarised): 13 s on 16 vCPUs (Intel Xeon)."]}}